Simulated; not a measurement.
{"series": "Reduction of Mo(VI) with 2 × chloride, at a net charge of q, to Mo(V), with a proton for each electron", "what_changes": "the net charge q, by protons", "about": "These values are gathered from the members' own records, and the series may have further members that aren't given here. A pair of members is compared in the methods that have both. The methods disagree on it if two put it in opposite orders, each by more than any stated margin, and it's otherwise too close to tell if one is within that margin. Signs are counted likewise. A percentage is null where the mean size is within the margin. Agreement between methods doesn't show that they're right.", "quantities": [{"quantity": "standard potential against the hydrogen electrode, in V, with 12 outer waters", "methods_and_checks": ["Single points in def2-TZVPD and SMD water, with any CCSD(T) in a local approximation (DLPNO) and near its basis limit, on B3LYP-D4's structures and vibrations of the lowest forms that a learned potential proposed, at 25 °C. Any CCSD(T) has ωB97M-V's outer waters. All methods share their arrangements, which scatter by about 6 kJ/mol a solute, so small differences between members may be chance. Against 76 potentials that were measured, or follow from measured constants, ωB97M-V's values with 12 outer waters were 0.20 V off on average (34% of their mean size), with a mean error of +0.12. The other methods' average misses were: PBE0-D3(BJ) 0.19, r²SCAN-D4 0.31, CCSD(T) 0.08 (on 12). Between like-charged cases that differ only in the ion or the ligand, the 104 changes were off by 35% of their measured mean size, and 96% of the 83 of 0.2 V or more had the right sign. Within one oxidation state, the 46 changes were off by 14% of their measured mean size, and 100% of the 35 of 0.2 V or more had the right sign. The check of ωB97M-V, whose marks were 0.3 V, 50% and 85%, was passed."], "members": [{"member": "q = 0", "note": "[MoO₂Cl₂(H₂O)₂] + H⁺ + e⁻ ⇌ [MoOCl₂(OH)(H₂O)₂].", "ωB97M-V": 0.7, "PBE0-D3(BJ)": 0.63, "r²SCAN-D4": 0.32}, {"member": "q = −1", "note": "[MoO₂Cl₂(OH)(H₂O)]⁻ + H⁺ + e⁻ ⇌ [MoOCl₂(OH)₂(H₂O)]⁻.", "ωB97M-V": 0.54, "PBE0-D3(BJ)": 0.36, "r²SCAN-D4": 0.01}, {"member": "q = −2", "note": "[MoO₃Cl₂(H₂O)]²⁻ + H⁺ + e⁻ ⇌ [MoOCl₂(OH)₃]²⁻.", "ωB97M-V": 0.22, "PBE0-D3(BJ)": 0.08, "r²SCAN-D4": -0.24}], "agreement": {"margin": 0.05, "all methods": {"on_each_member's_sign": {"agree": 1, "disagree": 1, "too_close_to_tell": 1}, "on_each_pair's_order": {"agree": 3, "disagree": 0}}, "PBE0-D3(BJ) against ωB97M-V": {"on_each_member's_sign": {"agree": 3, "disagree": 0}, "on_each_pair's_order": {"agree": 3, "disagree": 0}, "mean_difference": -0.13, "mean_absolute_difference_as_percent_of_the_mean_size": 26.7, "mean_absolute_difference_in_changes_between_members_as_percent_of_their_mean_size": 22.9}, "r²SCAN-D4 against ωB97M-V": {"on_each_member's_sign": {"agree": 1, "disagree": 1, "too_close_to_tell": 1}, "on_each_pair's_order": {"agree": 3, "disagree": 0}, "mean_difference": -0.457, "mean_absolute_difference_as_percent_of_the_mean_size": 93.8, "mean_absolute_difference_in_changes_between_members_as_percent_of_their_mean_size": 31.3}}}, {"quantity": "standard potential against the hydrogen electrode, in V, with no outer waters", "methods_and_checks": ["Single points in def2-TZVPD and SMD water, with any CCSD(T) in a local approximation (DLPNO) and near its basis limit, on B3LYP-D4's structures and vibrations of the lowest forms that a learned potential proposed, at 25 °C. Each species' form was chosen by ωB97M-V, allowing for outer waters, and so needn't be its lowest without them, or in another method. Against 76 potentials that were measured, or follow from measured constants, ωB97M-V's values with no outer waters were 0.47 V off on average (83% of their mean size), with a mean error of +0.43. The other methods' average misses were: PBE0-D3(BJ) 0.36, r²SCAN-D4 0.27, LC-ωPBE-D3(BJ) 0.44, CCSD(T) 0.29 (on 12). Between like-charged cases that differ only in the ion or the ligand, the 104 changes were off by 29% of their measured mean size, and 99% of the 83 of 0.2 V or more had the right sign. Within one oxidation state, the 46 changes were off by 18% of their measured mean size, and 100% of the 35 of 0.2 V or more had the right sign. The check of ωB97M-V, whose marks were 0.3 V, 50% and 85%, was missed."], "members": [{"member": "q = 0", "note": "[MoO₂Cl₂(H₂O)₂] + H⁺ + e⁻ ⇌ [MoOCl₂(OH)(H₂O)₂].", "ωB97M-V": 0.52, "PBE0-D3(BJ)": 0.4, "r²SCAN-D4": 0.07, "LC-ωPBE-D3(BJ)": 0.61}, {"member": "q = −1", "note": "[MoO₂Cl₂(OH)(H₂O)]⁻ + H⁺ + e⁻ ⇌ [MoOCl₂(OH)₂(H₂O)]⁻.", "ωB97M-V": 0.49, "PBE0-D3(BJ)": 0.37, "r²SCAN-D4": 0.03, "LC-ωPBE-D3(BJ)": 0.57}, {"member": "q = −2", "note": "[MoO₃Cl₂(H₂O)]²⁻ + H⁺ + e⁻ ⇌ [MoOCl₂(OH)₃]²⁻.", "ωB97M-V": 0.17, "PBE0-D3(BJ)": 0.01, "r²SCAN-D4": -0.31, "LC-ωPBE-D3(BJ)": 0.26}], "agreement": {"margin": 0.05, "all methods": {"on_each_member's_sign": {"agree": 1, "disagree": 1, "too_close_to_tell": 1}, "on_each_pair's_order": {"agree": 2, "disagree": 0, "too_close_to_tell": 1}}, "PBE0-D3(BJ) against ωB97M-V": {"on_each_member's_sign": {"agree": 2, "disagree": 0, "too_close_to_tell": 1}, "on_each_pair's_order": {"agree": 2, "disagree": 0, "too_close_to_tell": 1}, "mean_difference": -0.133, "mean_absolute_difference_as_percent_of_the_mean_size": 33.9, "mean_absolute_difference_in_changes_between_members_as_percent_of_their_mean_size": 11.4}, "r²SCAN-D4 against ωB97M-V": {"on_each_member's_sign": {"agree": 1, "disagree": 1, "too_close_to_tell": 1}, "on_each_pair's_order": {"agree": 2, "disagree": 0, "too_close_to_tell": 1}, "mean_difference": -0.463, "mean_absolute_difference_as_percent_of_the_mean_size": 117.8, "mean_absolute_difference_in_changes_between_members_as_percent_of_their_mean_size": 8.6}, "LC-ωPBE-D3(BJ) against ωB97M-V": {"on_each_member's_sign": {"agree": 3, "disagree": 0}, "on_each_pair's_order": {"agree": 2, "disagree": 0, "too_close_to_tell": 1}, "mean_difference": 0.0867, "mean_absolute_difference_as_percent_of_the_mean_size": 22.0, "mean_absolute_difference_in_changes_between_members_as_percent_of_their_mean_size": 2.9}}}]}